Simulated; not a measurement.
{"formula": "Pr2ZnMnO6", "space_group": "C2/m", "property": "refractive index and optical absorption", "method": {"name": "r²SCAN+U by independent particles, moved to HSE06's gap, without excitons, local fields, phonons or spin–orbit coupling", "program": "our DFT code", "known_error": "We have no test on magnets or with 4f electrons held in the core, and in our tests on 54 other crystals with direct gaps over 1.2 eV, it missed the refractive index measured below the gap by 3% on average."}, "notes": ["In a magnet one shift for all transitions is crude, and those within an ion's own shell, which colour many such crystals, are missing. The 4f electrons of Pr are held in the core, so every transition from or to them is missing, and the real crystal can absorb light below these onsets.", "The onsets share the error of HSE06's gap. In our tests on 44 magnetic insulators of 3d metals, HSE06 missed the measured gap, mostly an edge of absorption, by 0.7 eV on average, and was usually too wide.", "The remaining notes are on the crystal's structure and ground state.", "Pr is calculated as trivalent, with its 4f electrons held in the core, so their moment and levels are left out. Its PAW file is pslibrary's, regenerated with an added f projector that was set by agreement with VASP.", "Pr's filled 4f level can really lie above the anions' bands, and narrow the gap greatly.", "In our tests on oxides, the gap in r²SCAN with a U missed measured ones by 0.5 eV on average, and was about as often too wide as too narrow.", "r²SCAN+U can choose the wrong magnetic order, or give one to a crystal that really has none."], "values": {"refractive_index_at_long_wavelengths": 2.29, "electronic_permittivity": 5.25, "refractive_index_at_589_nm": 2.39, "refractive_index_at_589_nm_by_polarisation": {"at 38° from a": 2.36, "at 12° from b": 2.37, "along c": 2.42}, "birefringence_at_long_wavelengths": 0.055, "birefringence_at_589_nm": 0.06, "abbe_number": 18, "onset_of_direct_absorption_at_1_per_μm_eV": 3.67, "onset_above_band_gap_eV": 0.2, "onset_of_direct_absorption_at_10_per_μm_eV": 3.91, "direct_absorption_at_589_nm_per_μm": 0, "efficiency_of_an_ideal_solar_cell_0.5_μm_thick_by_direct_absorption_percent": 0.6}, "structure": {"cell": {"a": 9.484, "b": 5.423, "c": 5.542, "beta": 125.13}, "sites": [["Pr", "4i", 0.2493, 0, 0.7403], ["Zn", "2a", 0, 0, 0], ["Mn", "2d", 0, 0.5, 0.5], ["O", "4i", 0.2615, 0, 0.1811], ["O", "8j", 0.0453, 0.2569, 0.307]], "relaxed_in": "r²SCAN+U (U = 1.7 eV on Mn)", "starting_structure": "a calculated one from the Open Quantum Materials Database"}, "ground_state": {"method": "r²SCAN+U", "program": "our DFT code", "energy_above_hull_meV_per_atom": 0, "magnetic_order_without_4f_moments": "antiferromagnetic"}, "notes_on_the_results": {"notes": ["Every transition is moved up by 1.13 eV, which makes the least direct gap 3.63 eV, as in HSE06. The band gap in HSE06 is 3.47 eV, and without phonons nothing is absorbed between the two.", "The transition across r²SCAN+U's least direct gap is weak: its Kane energy 2|p|²/m is 0.33 eV, as a mean over polarisations. The first transition at that point whose mean Kane energy is 1 eV or more lies 2.83 eV higher.", "Some polarisation reaches 1 per μm at 3.64 eV, and at 3.75 eV all of them do, a spread of 0.11 eV. The first polarisation lies at 8° from c and the last at 49° from b, 82° apart.", "Up to 11 eV, the mean ε₂, smoothed by 0.1 eV, has peaks of 6.5 at 4.5 eV, 5.3 at 6.3 eV and 6.9 at 8.8 eV."]}, "run_times": {"this_property": ["Our DFT code, HSE06 single point (20 atoms, 32 k-points, spin-polarised): 4.6 min on 16 vCPUs (Intel Xeon).", "Our DFT code, r²SCAN+U single point with independent-particle optics, 2 runs (20 atoms, 192 k-points, spin-polarised): 92 s (1 k-point for the optics, 60 empty bands) and 31 min (84 empty bands, k·p interpolation between the k-points) on 16 vCPUs (Intel Xeon).", "Together these used 10 vCPU-hours."]}}